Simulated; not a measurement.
{"formula": "IrSiTe", "space_group": "P2_1/c", "property": "refractive index and optical absorption", "method": {"name": "r²SCAN by independent particles, moved to HSE06's gap, without excitons, local fields, phonons or spin–orbit coupling", "program": "dft", "known_error": "In our tests on 54 crystals with direct gaps over 1.2 eV, it missed the refractive index measured below the gap by 3% on average, while Abbe numbers were about a quarter too high, and absorption near the edge was often only half the measured."}, "notes": ["If p, d or f levels of Ir and Te form a band edge, spin–orbit coupling mixes them, which can shrink the spread between polarisations.", "The onsets share the error of HSE06's gap. In our tests on nine compounds of Pd, Pt or Ir without moments, none an oxide, fluoride or chloride, HSE06 missed the measured gap by 0.3 eV on average, either way.", "Coordinates of k are in the reciprocal axes of the conventional cell."], "caution": "The crystal's structure or ground state is in some doubt; see the notes after the results.", "structure": {"cell": {"a": 6.359, "b": 6.289, "c": 6.363, "beta": 113.54}, "sites": [["Ir", "4e", 0.2108, 0.0159, 0.2058], ["Si", "4e", 0.1429, 0.1477, 0.8328], ["Te", "4e", 0.3405, 0.6191, 0.1417]], "relaxed_in": "r²SCAN", "starting_structure": "a calculated one from the Alexandria database"}, "values": {"refractive_index_at_long_wavelengths": 3.9, "electronic_permittivity": 15.2, "refractive_index_at_589_nm": 4.86, "refractive_index_at_589_nm_by_polarisation": {"nearly perpendicular to the ab plane": 4.53, "at 10° from a": 4.93, "along b": 5.14}, "birefringence_at_long_wavelengths": 0.28, "birefringence_at_589_nm": 0.615, "abbe_number": null, "onset_of_direct_absorption_at_1_per_μm_eV": 1.75, "onset_above_band_gap_eV": 0.22, "onset_of_direct_absorption_at_10_per_μm_eV": 1.91, "direct_absorption_at_589_nm_per_μm": 19, "efficiency_of_an_ideal_solar_cell_0.5_μm_thick_by_direct_absorption_percent": 23.4}, "ground_state": {"method": "r²SCAN", "program": "dft", "energy_above_hull_meV_per_atom": 0, "magnetic_order": "none"}, "notes_on_the_results": {"notes": ["Every transition is moved up by 0.38 eV, which makes the least direct gap 1.75 eV, as in HSE06. The band gap in HSE06 is 1.53 eV, and without phonons nothing is absorbed between the two.", "The transition across r²SCAN's least direct gap, at a point near k = (0.13, 0.41, −0.47), is allowed: its Kane energy 2|p|²/m is 2.0 eV, as a mean over polarisations.", "Some polarisation reaches 1 per μm at 1.75 eV, and at 1.85 eV all of them do, a spread of 0.09 eV.", "Up to 9 eV, the mean ε₂, smoothed, has a peak of 22 at 4.1 eV.", "Light of 589 nm lies above the direct gap, so the index there is the real part of a complex one, which we haven't tested and which can change fast with the wavelength. The mean index doesn't rise from 656 nm to 486, where it is 4.96 and 4.38, so it has no Abbe number.", "Sunlight (AM1.5G) offers 28.0 mA/cm² above the band gap of 1.53 eV, of which a film 500 nm thick on a mirror, with no reflection at its front, absorbs 20.8. With only the radiative loss of a perfect absorber with that gap, a film's efficiency would be 23.4%.", "The remaining notes are on the crystal's structure and ground state.", "Without spin–orbit coupling, a narrow gap in r²SCAN of a compound of Sb, Te, Hg or Tl can be too wide as well as too narrow."]}, "run_times": {"this_property": ["HSE06 single point with band energies (12 atoms, 72 k-points, bands at 8 k-points): 3.5 min on 16 vCPUs (AMD EPYC).", "r²SCAN single point with independent-particle optics, 2 runs (12 atoms, 72 k-points): 23 s (1 k-point for the optics, 38 empty bands) and 22 min (66 empty bands) on 4 vCPUs (AMD EPYC).", "Together these used 2.4 vCPU-hours."]}}